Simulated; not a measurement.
{"formula": "Ba3Bi2O", "space_group": "Cmcm", "property": "electric field gradients and quadrupole couplings", "method": {"name": "r²SCAN+rVV10", "program": "dft", "known_error": "In our tests on 74 crystals, 83 quadrupole couplings of various elements lay typically 10% from the measured ones, and within 25% four times in five, though small ones can be far off."}, "notes": ["The gradients are for atoms at rest. Vzz is the tensor's principal value of largest size. A coupling is the size of eQVzz/h, for the isotope's tabulated quadrupole moment Q (Stone, IAEA, INDC(NDS)-0833, 2021, and for Bi arXiv:2503.19488). A site's number counts its element's sites in the structure's order. The gradients are calculated with harder PAW data than usual, which can change the gradients at elements other than Bi by about a tenth.", "Spin–orbit coupling is left out, which can move the gradients at and beside Bi. In our tests it moved some heavy elements' by next to nothing, and Bi's in Bi₂Se₃ by over half."], "caution": "Some of these results are doubtful; see the notes after them.", "values": {"sites": {"Ba1": {"Vzz_1e21_V_per_m2": 12.5, "asymmetry": 0.31, "isotope": "137Ba", "quadrupole_coupling_size_MHz": 71.2, "highest_NQR_line_MHz": 36.2}, "Ba2": {"Vzz_1e21_V_per_m2": -13.9, "asymmetry": 0.65, "isotope": "137Ba", "quadrupole_coupling_size_MHz": 79.6, "highest_NQR_line_MHz": 42.5}, "Bi1": {"Vzz_1e21_V_per_m2": -84.3, "asymmetry": 0.25, "Vzz_axis": "along b", "isotope": "209Bi", "quadrupole_coupling_size_MHz": 860, "highest_NQR_line_MHz": 143}, "Bi2": {"Vzz_1e21_V_per_m2": 93.8, "asymmetry": 0.07, "Vzz_axis": "along a", "isotope": "209Bi", "quadrupole_coupling_size_MHz": 957, "highest_NQR_line_MHz": 159}, "O": {"Vzz_1e21_V_per_m2": -0.9, "asymmetry": 0.83, "isotope": "17O", "quadrupole_coupling_size_MHz": 0.558, "highest_NQR_line_MHz": 0.152}}}, "structure": {"cell": {"a": 4.038, "b": 27.169, "c": 7.676}, "sites": [["Ba", "4c", 0, 0.2044, 0.25], ["Ba", "8f", 0, 0.408, 0.0047], ["Bi", "4c", 0, 0.0025, 0.25], ["Bi", "4c", 0, 0.819, 0.25], ["O", "4c", 0, 0.6461, 0.25]], "relaxed_in": "r²SCAN+rVV10", "starting_structure": "a calculated one from the Alexandria database"}, "ground_state": {"method": "r²SCAN+rVV10", "program": "dft", "energy_above_hull_meV_per_atom": 58, "magnetic_order": "none"}, "notes_on_the_results": {"notes": ["At Bi2, a coarser mesh of k-points changes the gradient by 6%.", "By Löwdin's projections, Bi1's p orbital along the axis of Vzz holds 1.38 electrons, and the two across it 1.08 each on average; Bi2's p orbital along the axis of Vzz holds 0.97 electrons, and the two across it 1.38 each on average. These counts move charge from anions to cations, so they compare only between sites with like neighbours, and to about 0.03 electron. In our tests such counts followed large changes of a gradient, but not always those of about 10%.", "At Ba1, Ba2 and O, a coarser mesh of k-points may change the gradient by up to a quarter, or by 0.04 × 10²¹ V/m² where it is small.", "Where the asymmetry is near 1, Vzz's sign and axis say little.", "The remaining notes are on the crystal's structure and ground state.", "Another structure of this formula, one built by analogy with a form of Ba₃Sb₂O, in space group Pbam, lies 30 meV per atom below the crystal."]}, "run_times": {"this_property": ["r²SCAN+rVV10 single point with electric field gradients, 2 runs (12 atoms, 800 eV cutoff): 38 s (560 k-points) and 43 s (288 k-points) on 16 vCPUs (AMD EPYC).", "r²SCAN+rVV10 single point (12 atoms, 288 k-points): 23 s on 16 vCPUs (AMD EPYC).", "Together these used 28 vCPU-minutes."]}}